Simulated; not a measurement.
{"formula": "C20H20N2O8Zn", "space_group": "P-1", "property": "spin–orbit splittings at the band edges", "method": {"name": "r²SCAN with spin–orbit coupling", "program": "dft", "known_error": "In our tests on 11 semiconductors with no atom heavier than tellurium, r²SCAN's split-off energies were typically 5% under the measured ones (in Carrier and Wei, arXiv:cond-mat/0403409), while its gaps are usually too narrow, and its spin splittings have had only one test against measurement (Sakano et al., arXiv:1205.3005)."}, "notes": ["The bands, and so the gap, were made self-consistent with spin–orbit coupling, with no atom moved.", "The crystal has an inversion, which with time reversal keeps every level twofold, so no band's spins are split.", "Coordinates of k are in the reciprocal axes of the conventional cell.", "The remaining notes are on the crystal's structure and ground state.", "The gap in r²SCAN+rVV10 is typically 20 to 30% too narrow, by our tests."], "structure": {"cell": {"a": 5.623, "b": 7.922, "c": 10.612, "alpha": 105.76, "beta": 96.27, "gamma": 98.45}, "sites": [["N", "2i", 0.005, 0.1944, 0.1866], ["H", "2i", 0.1303, 0.7739, 0.3885], ["H", "2i", 0.1307, 0.9894, 0.6054], ["H", "2i", 0.2386, 0.5581, 0.2487], ["H", "2i", 0.2593, 0.2405, 0.9448], ["H", "2i", 0.3155, 0.7335, 0.8766], ["H", "2i", 0.3278, 0.5157, 0.6663], ["H", "2i", 0.3262, 0.1432, 0.2683], ["H", "2i", 0.3392, 0.3507, 0.4887], ["H", "2i", 0.3859, 0.5432, 0.108], ["H", "2i", 0.4581, 0.1165, 0.9326], ["Zn", "1a", 0, 0, 0], ["C", "2i", 0.0022, 0.4372, 0.4346], ["C", "2i", 0.1298, 0.719, 0.1264], ["C", "2i", 0.1729, 0.7109, 0.7933], ["C", "2i", 0.1801, 0.5894, 0.6729], ["C", "2i", 0.1844, 0.2214, 0.2879], ["C", "2i", 0.1896, 0.3393, 0.4117], ["C", "2i", 0.2938, 0.8709, 0.4366], ["C", "2i", 0.2924, 0.9926, 0.5586], ["C", "2i", 0.3217, 0.635, 0.1884], ["C", "2i", 0.4961, 0.1227, 0.6223], ["O", "2i", 0.0853, 0.3597, 0.8943], ["O", "2i", 0.2086, 0.8619, 0.099], ["O", "2i", 0.3325, 0.155, 0.9846], ["O", "2i", 0.4692, 0.2398, 0.7384]], "relaxed_in": "r²SCAN+rVV10", "starting_structure": "a measured one from the Crystallography Open Database"}, "values": {"r²SCAN_gap_without_the_coupling_eV": 1.8, "r²SCAN_gap_with_the_coupling_eV": 1.8, "valence_top_at": "zone-boundary point k = (0.5, −0.5, 0)", "conduction_bottom_at": "zone-boundary point k = (0.5, −0.5, 0.5)", "valence_spin_splitting_meV": 0, "valence_spin_splitting_coefficient_α_eV_Å": 0, "conduction_spin_splitting_meV": 0, "conduction_spin_splitting_coefficient_α_eV_Å": 0}, "ground_state": {"method": "r²SCAN+rVV10", "program": "dft", "energy_above_hull_meV_per_atom": 190, "magnetic_order": "none"}, "notes_on_the_results": {"notes": ["Without the coupling, neither edge is a threefold level that lies clear of the other bands, so no split-off energy is given."]}, "run_times": {"this_property": ["r²SCAN single point, 2 runs (51 atoms): 8 s (24 k-points) and 17 s (96 k-points) on 16 vCPUs (AMD EPYC).", "r²SCAN single point with band energies, 2 runs (51 atoms, 24 k-points): 11 s (bands at 68 k-points) and 21 s (bands at 114 k-points) on 16 vCPUs (AMD EPYC).", "r²SCAN+SOC single point with band energies (51 atoms, 24 k-points, with a search for the band edges over many further k-points): 19 s on 16 vCPUs (AMD EPYC).", "Together these used 20 vCPU-minutes."]}}